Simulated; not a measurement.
{"formula": "InSeF", "space_group": "C2/m", "property": "effective masses", "method": {"name": "r²SCAN+rVV10 without spin–orbit coupling or phonons, as the bare bands' conductivity masses, averaged over each edge's carriers at 300 K", "program": "The DFT code and BoltzTraP2 26.3.1", "known_error": "In our tests against HSE06 with spin–orbit coupling, r²SCAN's mean masses were 8% off for the electrons of 12 semiconductors and 13% off for the holes of nine, which were mostly too light."}, "notes": ["The layers lie in the bc plane.", "A carrier's mass is the harmonic mean over directions.", "The distance to the next band is the least at one k-point, among the states within 0.1 eV of the edge.", "Coordinates of k are in the reciprocal axes of the conventional cell.", "The remaining notes are on the crystal's structure and ground state.", "The gap in r²SCAN+rVV10 is typically 20 to 30% too narrow, by our tests."], "structure": {"cell": {"a": 12.078, "b": 3.847, "c": 5.948, "beta": 113.59}, "sites": [["In", "4i", 0.227, 0, 0.2445], ["Se", "4i", 0.4064, 0, 0.6829], ["F", "4i", 0.1838, 0, 0.8629]], "relaxed_in": "r²SCAN+rVV10", "starting_structure": "a calculated one from the Alexandria database"}, "values": {"electron_mass_mₑ": 0.25, "electron_masses_by_direction_mₑ": {"at 6° from c": 0.22, "at 6° from the normal to the bc plane": 0.26, "along b": 0.28}, "electron_mass_within_layers_mₑ": 0.25, "electron_density_of_states_mass_mₑ": 0.25, "effective_density_of_conduction_states_at_300_K_per_cm3": 3.1e+18, "conduction_bottom_at": "Γ", "distance_to_the_next_conduction_band_eV": 2.07, "hole_mass_mₑ": 0.71, "hole_masses_by_direction_mₑ": {"along b": 0.28, "at 16° from [101]": 1.9, "at 22° from c": 10}, "hole_mass_within_layers_mₑ": 0.53, "hole_density_of_states_mass_mₑ": 1.7, "effective_density_of_valence_states_at_300_K_per_cm3": 5.4e+19, "valence_top_at": "zone-boundary point k = (1, 0, 0)", "distance_to_the_next_valence_band_eV": 0.5}, "ground_state": {"method": "r²SCAN+rVV10", "program": "dft", "energy_above_hull_meV_per_atom": 38, "magnetic_order": "none"}, "notes_on_the_results": {"notes": ["The remaining notes are on the crystal's structure and ground state.", "The crystal's relaxation began in space group P-1 with 6 atoms in the primitive cell, and ended within 0.03 Å of the higher symmetry of space group C2/m."]}, "run_times": {"this_property": ["r²SCAN+rVV10 single point with band energies, 5 runs (6 atoms, 80 k-points): from 7 s (bands at 300 k-points) to 11 s (bands at 320 k-points) on 16 vCPUs (AMD EPYC), summing to 43 s.", "BoltzTraP2, band interpolation and Boltzmann transport (6 atoms, 3 bands, 742 irreducible k-points): 14 s on 4 vCPUs (Intel Xeon).", "Together these used 12 vCPU-minutes."]}}